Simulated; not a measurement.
{"formula": "K4CaCl6", "space_group": "R-3c", "property": "refractive index and optical absorption", "method": {"name": "r²SCAN+rVV10 by independent particles, moved to HSE06's gap, without excitons, local fields, phonons or spin–orbit coupling", "program": "dft", "known_error": "In our tests on 54 crystals with direct gaps over 1.2 eV, it missed the refractive index measured below the gap by 3% on average, while Abbe numbers were about a quarter too high, and absorption near the edge was often only half the measured."}, "notes": ["The onsets rest on HSE06's gap, which is too narrow in such halides, and leave out excitons, which lower a real edge and so take back part of that error. In our tests on five, that gap lay from 1.5 eV under the measured edge of absorption to 0.3 above it.", "The remaining notes are on the crystal's structure and ground state.", "The gap of a halide in r²SCAN+rVV10 is typically 25 to 35% too narrow, by our tests."], "values": {"refractive_index_at_long_wavelengths": 1.59, "electronic_permittivity": 2.54, "refractive_index_at_589_nm": 1.61, "birefringence_at_long_wavelengths": 0.005, "birefringence_at_589_nm": 0.006, "abbe_number": 49, "onset_of_direct_absorption_at_1_per_μm_eV": 6.64, "onset_above_band_gap_eV": 0.05, "onset_of_direct_absorption_at_10_per_μm_eV": 7.4, "direct_absorption_at_589_nm_per_μm": 0, "efficiency_of_an_ideal_solar_cell_0.5_μm_thick_by_direct_absorption_percent": 0.0}, "structure": {"cell": {"a": 12.108, "c": 14.942}, "sites": [["K", "6a", 0, 0, 0.25], ["K", "18e", 0.375, 0, 0.25], ["Ca", "6b", 0, 0, 0], ["Cl", "36f", 0.0312, 0.1951, 0.3947]], "relaxed_in": "r²SCAN+rVV10", "starting_structure": "a calculated one from the Alexandria database"}, "ground_state": {"method": "r²SCAN+rVV10", "program": "dft", "energy_above_hull_meV_per_atom": 7, "magnetic_order": "none"}, "notes_on_the_results": {"notes": ["Every transition is moved up by 0.77 eV, which makes the least direct gap 6.62 eV, as in HSE06. The band gap in HSE06 is 6.59 eV, and without phonons nothing is absorbed between the two.", "The transition across r²SCAN+rVV10's least direct gap, at Γ, is allowed: its Kane energy 2|p|²/m is 3.93 eV, as a mean over polarisations (5.9 across c and 0.00 along c). That is summed over the 2 transitions within about 0.03 eV of the lowest. Another strong transition lies only 0.06 eV higher, and isn't counted.", "Some polarisation reaches 1 per μm at 6.63 eV, and at 6.71 eV all of them do, a spread of 0.08 eV. By axis, it is first reached at 6.63 eV across c and 6.71 eV along c.", "Up to 14 eV, the mean ε₂, smoothed by 0.1 eV, has peaks of 2.7 at 8.2 eV and 4.3 at 10.3 eV."]}, "run_times": {"this_property": ["HSE06 single point with band energies (22 atoms, 3×3×3 k-mesh, bands at 4 k-points): 47 s on 16 vCPUs (AMD EPYC).", "r²SCAN+rVV10 single point with independent-particle optics (22 atoms, 32 k-points, 219 bands, k·p interpolation between the k-points): 2.4 min on 4 vCPUs (Intel Xeon).", "r²SCAN+rVV10 single point with independent-particle optics (22 atoms, 32 k-points, 1 k-point for the optics, 79 empty bands): 64 s on 4 vCPUs (Intel Xeon).", "Together these used 26 vCPU-minutes."]}}